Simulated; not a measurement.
{"series": "Films of melt-quenched Mo2O5 between two crystals of Mo(110)", "what_changes": "the film's thickness", "about": "These values are gathered from the members' own records, and the series may have further members that aren't given here. A pair of members is compared in the methods that have both. The methods disagree on it if two put it in opposite orders, each by more than any stated margin, and it's otherwise too close to tell if one is within that margin. Signs are counted likewise. A percentage is null where the mean size is within the margin. Agreement between methods doesn't show that they're right.", "quantities": [{"quantity": "the specific resistance at 300 K, in fΩ m²", "methods_and_checks": ["Landauer transmission at zero bias between perfect leads, by plane-wave DFT, with every method on one structure. The value is 1/G − (1/G₁ + 1/G₂)/2, where G₁ and G₂ are the ballistic conductances of the two leads alone. Each quenched film is another random sample. In our first ten, a film's three samples spanned a median 19% in resistance, and 5% (but up to 42%) in rigid work. So a difference of that size between members may be chance, however well the methods agree on it. This method missed its lab check. On sharp joins of 27 pairs of elemental metals, the main method differed from the resistances measured in cold, mostly sputtered multilayers by a factor of 1.8 on average, with 16 too high, and several off by over threefold. A magnet counted by a quarter of the sum of its two spins' resistances. Without the 4 pairs that mix most in those samples the mean factor was 1.6. Where two pairs' measurements differ by over 75%, it ordered them rightly 83% of the time. Through a layer of h-BN it was many orders of magnitude under the one measurement, whose transferred sheet may not have been in clean contact. We found no usable measurement for a conducting liner, a residue or a compound's join."], "members": [{"member": "about 4 Å of melt-quenched Mo2O5", "note": "With only 8 heavy atoms, the film is too small to be called ordered or disordered. Of its 20 O atoms, the lower lead bonds to 10 and the upper to 9. So its formula is only what was put in, and its own metal has less O to itself than in bulk Mo2O5. Other samples, in r²SCAN: 3.76 (0.05 J/m² higher) and 3.83 (0.16 J/m² higher, and with moments of up to 1.5 μB).", "r²SCAN": 3.15, "PBEsol": 2.82, "LAK": 3.41}, {"member": "about 7 Å of melt-quenched Mo2O5", "note": "With only 12 heavy atoms, the film is too small to be called ordered or disordered. Of its 30 O atoms, the lower lead bonds to 10 and the upper to 10. So its formula is only what was put in, and its own metal has less O to itself than in bulk Mo2O5. r²SCAN's resistance is with spin, and with moments of up to 1.2 μB at or near the film. Without spin the same structure has 5.68 fΩ m² (29% less). PBEsol kept moments too, so the value without spin needn't be the truer one. In PBEsol and LDA: some or all of the moments that the run started with faded. The largest moment between the leads is 1.2 μB in r²SCAN, 0.3 μB in PBEsol and 0.0 μB in LDA. Other samples, in r²SCAN: 6.44 (0.00 J/m² higher) and 6.79 (0.05 J/m² higher).", "r²SCAN": 8.02, "PBEsol": 5.17, "LDA": 4.99}], "agreement": {"margin": 0.02, "all methods": {"on_each_member's_sign": {"agree": 2, "disagree": 0}, "on_each_pair's_order": {"agree": 1, "disagree": 0}}, "PBEsol against r²SCAN": {"on_each_member's_sign": {"agree": 2, "disagree": 0}, "on_each_pair's_order": {"agree": 1, "disagree": 0}, "mean_difference": -1.59, "mean_absolute_difference_as_percent_of_the_mean_size": 28.5, "mean_absolute_difference_in_changes_between_members_as_percent_of_their_mean_size": 51.7}}}, {"quantity": "the least rigid work of separation that was found, in J/m²", "methods_and_checks": ["Plane-wave DFT, at 0 K, with the other methods as single points. Each quenched film is another random sample. In our first ten, a film's three samples spanned a median 19% in resistance, and 5% (but up to 42%) in rigid work. So a difference of that size between members may be chance, however well the methods agree on it. The stack is parted at the weakest rigid cut that was found, which may run through the film, along one of its faces or just inside a lead. The rigid work of separation leaves each half's atoms as they were. Works of adhesion missed our lab check, on 12 similar pairs, nearly all with Cu. Clean cells at 0 K differed from the measurements, most of which were made hot, by 99% of their size on average (10 too high)."], "members": [{"member": "about 4 Å of melt-quenched Mo2O5", "note": "With only 8 heavy atoms, the film is too small to be called ordered or disordered. Of its 20 O atoms, the lower lead bonds to 10 and the upper to 9. So its formula is only what was put in, and its own metal has less O to itself than in bulk Mo2O5. The cut leaves 8 O of the film below it and 12 O + 8 Mo above. Other samples, in r²SCAN: 2.80 and 2.93.", "r²SCAN": 3.48, "PBEsol": 3.45, "RPBE": 2.49}, {"member": "about 7 Å of melt-quenched Mo2O5", "note": "With only 12 heavy atoms, the film is too small to be called ordered or disordered. Of its 30 O atoms, the lower lead bonds to 10 and the upper to 10. So its formula is only what was put in, and its own metal has less O to itself than in bulk Mo2O5. The cut leaves 9 O of the film below it and 21 O + 12 Mo above. Other samples, in r²SCAN: 2.76 and 2.84.", "r²SCAN": 2.76, "PBEsol": 2.71, "RPBE": 1.87}], "agreement": {"margin": 0.05, "all methods": {"on_each_member's_sign": {"agree": 2, "disagree": 0}, "on_each_pair's_order": {"agree": 1, "disagree": 0}}, "PBEsol against r²SCAN": {"on_each_member's_sign": {"agree": 2, "disagree": 0}, "on_each_pair's_order": {"agree": 1, "disagree": 0}, "mean_difference": -0.04, "mean_absolute_difference_as_percent_of_the_mean_size": 1.3, "mean_absolute_difference_in_changes_between_members_as_percent_of_their_mean_size": 2.8}, "RPBE against r²SCAN": {"on_each_member's_sign": {"agree": 2, "disagree": 0}, "on_each_pair's_order": {"agree": 1, "disagree": 0}, "mean_difference": -0.94, "mean_absolute_difference_as_percent_of_the_mean_size": 30.1, "mean_absolute_difference_in_changes_between_members_as_percent_of_their_mean_size": 13.9}}}]}